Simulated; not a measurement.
{"formula": "SrV2O2F8", "space_group": "C2/m", "property": "electronic permittivity and Born charges", "method": {"name": "HSE06 perturbation theory, with the ions held, on the structure from r²SCAN+rVV10", "program": "dft", "known_error": "In our tests of HSE06 on 19 crystals without moments, the electronic permittivity was typically 2% from the measured one, and at worst 35% too low."}, "notes": ["The indices and the reflectance, at normal incidence, hold well below the gap and above the vibrations, and the polarisability is by Clausius and Mossotti's relation. A single permittivity is a mean over directions, and the single index and the reflectance follow from the mean electronic permittivity. The principal indices are listed lowest first, and the birefringence is their spread.", "Tensors have x along a and y in the plane of a and b, and a Born tensor is that of the atom at its site's listed position, with a row for each direction of the field. An element's sites are numbered in the structure's order.", "The remaining notes are on the crystal's structure and ground state.", "In our tests on thirteen oxides of pentavalent V, the gap in r²SCAN was from 13% narrower than the measured one to 30% wider, and more often wider."], "caution": "Some of these results are doubtful; see the notes after them.", "values": {"electronic_permittivity": 2.33, "refractive_index": 1.53, "principal_refractive_indices": [1.508, 1.526, 1.549], "birefringence": 0.041, "reflectance_below_the_gap": 0.044, "electronic_polarisability_Å3_per_formula_unit": 13.6, "electronic_permittivity_tensor": [[2.28, 0, -0.03], [0, 2.33, 0], [-0.03, 0, 2.39]], "born_charges_e": [{"site": "Sr", "mean": 2.89, "tensor": [[2.84, 0, -0.47], [0, 3.11, 0], [0.15, 0, 2.72]]}, {"site": "V", "mean": 3.75, "tensor": [[3.68, 0, 0.36], [0, 4.0, 0], [0.12, 0, 3.57]]}, {"site": "O", "mean": -0.82, "tensor": [[-0.52, 0, 0.36], [0, -0.37, 0], [0.47, 0, -1.58]]}, {"site": "F1", "mean": -1.05, "tensor": [[-1.98, 0, 0.12], [0, -0.55, 0], [0.04, 0, -0.61]]}, {"site": "F2", "mean": -1.13, "tensor": [[-1.47, 0, -0.52], [0, -0.57, 0], [-0.59, 0, -1.35]]}, {"site": "F3", "mean": -1.1, "tensor": [[-0.56, 0.01, -0.04], [0.04, -2.03, -0.47], [-0.06, -0.4, -0.7]]}]}, "structure": {"cell": {"a": 7.466, "b": 7.638, "c": 7.207, "beta": 116.1}, "sites": [["Sr", "2a", 0, 0, 0], ["V", "4i", 0.3461, 0, 0.7369], ["O", "4i", 0.3223, 0, 0.5116], ["F", "4i", 0.0954, 0, 0.7103], ["F", "4i", 0.3801, 0, 0.0963], ["F", "8j", 0.1433, 0.2683, 0.2048]], "relaxed_in": "r²SCAN+rVV10", "starting_structure": "a guess, made by putting other elements into another crystal's structure, and relaxing or resizing it with learned potentials"}, "ground_state": {"method": "r²SCAN+rVV10", "program": "dft", "energy_above_hull_meV_per_atom": 0, "magnetic_order": "none"}, "notes_on_the_results": {"notes": ["Light that passes straight through the layers has indices of 1.511 and 1.526, which differ by 0.015.", "The structure's stability wasn't tested in HSE06. In r²SCAN+rVV10 a vibration at Γ is imaginary, at 48i cm⁻¹."]}, "run_times": {"this_property": ["HSE06 single point (13 atoms, 16 k-points): 5 s on 16 vCPUs (Intel Xeon).", "HSE06 DFPT permittivity and Born charges with their ground state (13 atoms, 16 k-points, further k-points of its own for the field's response): 22 s on 16 vCPUs (AMD EPYC).", "Together these used 7.2 vCPU-minutes."]}}